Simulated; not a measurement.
{"series": "On InF₃(01-12), Al(CH₃)₂L hands one L to one In atom, and leaves with one of the surface's halogen atoms", "what_changes": "the ligand L", "about": "These values are gathered from the members' own records, and the series may have further members that aren't given here. A pair of members is compared in the methods that have both. The methods disagree on it if two put it in opposite orders, each by more than any stated margin, and it's otherwise too close to tell if one is within that margin. Signs are counted likewise. A percentage is null where the mean size is within the margin. Agreement between methods doesn't show that they're right.", "quantities": [{"quantity": "the adsorption energy, in eV", "methods_and_checks": ["A model of a step in thermal atomic layer etching. Materials and reagents are varied systematically, so this pair needn't be a known or workable etch. A star marks what is bound to the surface. Each gas is the one written molecule, though some would condense or form dimers, as those of Al and Ga do strongly. Plane-wave PAW DFT on slabs in the DFT code, with no zero-point terms. A learned potential proposed the structures, r²SCAN+rVV10 converged them, and any other method is a single point on those. This sort missed our check against the temperatures at which chlorosilanes begin to exchange Cl for F on fluoride powders, which tests only an order. Over 14 cases, the path's highest point over the free reagent in r²SCAN+rVV10 put 16 of 22 like pairs (73%) in the measured order, where the mark was 75% and chance gives 50%. No other reagent or sort of surface was tested. Si(CH₃)₄, which doesn't react, lay above SiCl₄ on 5 of the 5 fluorides that have both values, where the mark was 5 of 6. No single step's measured barrier was found. RPBE has no dispersion term, so can put a state that dispersion binds, as it does a large adsorbed molecule, far too high. The methods' agreement is therefore also counted without it. A search with twice the effort and another seed led DFT to a highest saddle or a product over 0.1 eV lower in 8 of 28 repeated cases (by up to 1.19 eV), and to another sort of outcome in 3. On bare oxides alone, it found a lower one in 4 of 7. "], "members": [{"member": "Cl", "note": "F* + AlCl(CH₃)₂ → Cl* + AlF(CH₃)₂. The gas is bound as an adduct, by its Al to the surface's F. Its own record lists a doubt.", "r²SCAN+rVV10": -2.15, "HSE06-D3(BJ)": -2.15, "rev-vdW-DF2": -1.92, "RPBE": -1.18, "ωB97M-V": -2.1}, {"member": "H", "note": "F* + AlH(CH₃)₂ → H* + AlF(CH₃)₂. The gas is bound as an adduct, by its Al to the surface's F.", "r²SCAN+rVV10": -2.47, "HSE06-D3(BJ)": -2.47, "rev-vdW-DF2": -2.31, "RPBE": -1.72, "ωB97M-V": -2.37}], "agreement": {"margin": 0.03, "all methods but RPBE": {"on_each_member's_sign": {"agree": 2, "disagree": 0}, "on_each_pair's_order": {"agree": 1, "disagree": 0}}, "all methods": {"on_each_member's_sign": {"agree": 2, "disagree": 0}, "on_each_pair's_order": {"agree": 1, "disagree": 0}}, "HSE06-D3(BJ) against r²SCAN+rVV10": {"on_each_member's_sign": {"agree": 2, "disagree": 0}, "on_each_pair's_order": {"agree": 1, "disagree": 0}, "mean_difference": 0.0, "mean_absolute_difference_as_percent_of_the_mean_size": 0.0, "mean_absolute_difference_in_changes_between_members_as_percent_of_their_mean_size": 0.0}, "rev-vdW-DF2 against r²SCAN+rVV10": {"on_each_member's_sign": {"agree": 2, "disagree": 0}, "on_each_pair's_order": {"agree": 1, "disagree": 0}, "mean_difference": 0.195, "mean_absolute_difference_as_percent_of_the_mean_size": 8.4, "mean_absolute_difference_in_changes_between_members_as_percent_of_their_mean_size": 21.9}, "ωB97M-V against r²SCAN+rVV10": {"on_each_member's_sign": {"agree": 2, "disagree": 0}, "on_each_pair's_order": {"agree": 1, "disagree": 0}, "mean_difference": 0.075, "mean_absolute_difference_as_percent_of_the_mean_size": 3.2, "mean_absolute_difference_in_changes_between_members_as_percent_of_their_mean_size": 15.6}, "RPBE against r²SCAN+rVV10": {"on_each_member's_sign": {"agree": 2, "disagree": 0}, "on_each_pair's_order": {"agree": 1, "disagree": 0}, "mean_difference": 0.86, "mean_absolute_difference_as_percent_of_the_mean_size": 37.2, "mean_absolute_difference_in_changes_between_members_as_percent_of_their_mean_size": 68.7}}}, {"quantity": "the reaction energy, in eV", "methods_and_checks": ["A model of a step in thermal atomic layer etching. Materials and reagents are varied systematically, so this pair needn't be a known or workable etch. A star marks what is bound to the surface. Each gas is the one written molecule, though some would condense or form dimers, as those of Al and Ga do strongly. Plane-wave PAW DFT on slabs in the DFT code, with no zero-point terms. A learned potential proposed the structures, r²SCAN+rVV10 converged them, and any other method is a single point on those. This sort missed our check against the temperatures at which chlorosilanes begin to exchange Cl for F on fluoride powders, which tests only an order. Over 14 cases, the path's highest point over the free reagent in r²SCAN+rVV10 put 16 of 22 like pairs (73%) in the measured order, where the mark was 75% and chance gives 50%. No other reagent or sort of surface was tested. Si(CH₃)₄, which doesn't react, lay above SiCl₄ on 5 of the 5 fluorides that have both values, where the mark was 5 of 6. No single step's measured barrier was found. RPBE has no dispersion term, so can put a state that dispersion binds, as it does a large adsorbed molecule, far too high. The methods' agreement is therefore also counted without it. A search with twice the effort and another seed led DFT to a highest saddle or a product over 0.1 eV lower in 8 of 28 repeated cases (by up to 1.19 eV), and to another sort of outcome in 3. On bare oxides alone, it found a lower one in 4 of 7. "], "members": [{"member": "Cl", "note": "F* + AlCl(CH₃)₂ → Cl* + AlF(CH₃)₂. The surface after is in the lowest form that was found with the ligand on that atom, and not the path's own. Its own record lists a doubt.", "r²SCAN+rVV10": -0.53, "rev-vdW-DF2": -0.59, "RPBE": -0.42, "HSE06-D3(BJ)": -0.59, "ωB97M-V": -0.55}, {"member": "H", "note": "F* + AlH(CH₃)₂ → H* + AlF(CH₃)₂.", "r²SCAN+rVV10": -0.66, "HSE06-D3(BJ)": -0.74, "rev-vdW-DF2": -0.86, "RPBE": -0.95, "ωB97M-V": -0.63}], "agreement": {"margin": 0.03, "all methods but RPBE": {"on_each_member's_sign": {"agree": 2, "disagree": 0}, "on_each_pair's_order": {"agree": 1, "disagree": 0}}, "all methods": {"on_each_member's_sign": {"agree": 2, "disagree": 0}, "on_each_pair's_order": {"agree": 1, "disagree": 0}}, "rev-vdW-DF2 against r²SCAN+rVV10": {"on_each_member's_sign": {"agree": 2, "disagree": 0}, "on_each_pair's_order": {"agree": 1, "disagree": 0}, "mean_difference": -0.13, "mean_absolute_difference_as_percent_of_the_mean_size": 21.8, "mean_absolute_difference_in_changes_between_members_as_percent_of_their_mean_size": 107.7}, "HSE06-D3(BJ) against r²SCAN+rVV10": {"on_each_member's_sign": {"agree": 2, "disagree": 0}, "on_each_pair's_order": {"agree": 1, "disagree": 0}, "mean_difference": -0.07, "mean_absolute_difference_as_percent_of_the_mean_size": 11.8, "mean_absolute_difference_in_changes_between_members_as_percent_of_their_mean_size": 15.4}, "ωB97M-V against r²SCAN+rVV10": {"on_each_member's_sign": {"agree": 2, "disagree": 0}, "on_each_pair's_order": {"agree": 1, "disagree": 0}, "mean_difference": 0.005, "mean_absolute_difference_as_percent_of_the_mean_size": 4.2, "mean_absolute_difference_in_changes_between_members_as_percent_of_their_mean_size": 38.5}, "RPBE against r²SCAN+rVV10": {"on_each_member's_sign": {"agree": 2, "disagree": 0}, "on_each_pair's_order": {"agree": 1, "disagree": 0}, "mean_difference": -0.09, "mean_absolute_difference_as_percent_of_the_mean_size": 33.6, "mean_absolute_difference_in_changes_between_members_as_percent_of_their_mean_size": 307.7}}}]}